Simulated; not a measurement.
{"formula": "Y3Pd2Ag", "space_group": "Cmmm", "property": "electric field gradients and quadrupole couplings", "method": {"name": "r²SCAN", "program": "our DFT code", "known_error": "In our tests on 74 crystals, 83 quadrupole couplings of various elements lay typically 10% from the measured ones, and within 25% four times in five, though small ones can be far off."}, "notes": ["The gradients are for atoms at rest. Vzz is the tensor's principal value of largest size. A coupling is the size of eQVzz/h, for the isotope's tabulated quadrupole moment Q (Stone, IAEA, INDC(NDS)-0833, 2021). A site's number counts its element's sites in the structure's order.", "The gradient at Pd is what is left of large parts that cancel. In our repeats of gradients over 0.3 × 10²¹ V/m² that passed our other checks, our DFT code's and VASP's sizes differed by over a quarter at 3 of 36 sites of Pd and 12 of 55 of Pt."], "caution": "Some of these results are doubtful; see the notes after them.", "structure": {"cell": {"a": 5.034, "b": 14.976, "c": 3.531}, "sites": [["Y", "2a", 0, 0, 0], ["Y", "4i", 0, 0.3283, 0], ["Pd", "4j", 0, 0.1642, 0.5], ["Ag", "2c", 0.5, 0, 0.5]], "relaxed_in": "r²SCAN", "starting_structure": "a calculated one from the Alexandria database"}, "values": {"sites": {"Y1": {"Vzz_1e21_V_per_m2": -1.77, "asymmetry": 0.45}, "Y2": {"Vzz_1e21_V_per_m2": 0.75, "asymmetry": 0.32}, "Pd": {"Vzz_1e21_V_per_m2": -1.44, "asymmetry": 0.06, "Vzz_axis": "along a", "isotope": "105Pd", "quadrupole_coupling_size_MHz": 22.9, "highest_NQR_line_MHz": 6.87}, "Ag": {"Vzz_1e21_V_per_m2": -1.57, "asymmetry": 0.82}}}, "ground_state": {"method": "r²SCAN", "program": "our DFT code", "energy_above_hull_meV_per_atom": 30, "magnetic_order": "none"}, "notes_on_the_results": {"notes": ["At Pd, a coarser mesh of k-points changes the gradient by 5%.", "By Löwdin's projections, Pd's d orbitals hold 9.32 electrons, and dxy + dx²−y² − (dxz + dyz)/2 − dz² is −0.01, with z along the axis of Vzz. These counts move charge from anions to cations, so they compare only between sites with like neighbours, and to about 0.03 electron. A positive imbalance makes Vzz more positive, but uneven p orbitals, which aren't counted, often outweigh it.", "At Y1, Y2 and Ag, a coarser mesh of k-points may change the gradient by up to a quarter, or by 0.04 × 10²¹ V/m² where it is small.", "Where the asymmetry is near 1, Vzz's sign and axis say little."]}, "run_times": {"this_property": ["Our DFT code, r²SCAN single point with electric field gradients (6 atoms, 3,072 k-points): 13 s on 16 vCPUs (AMD EPYC).", "Our DFT code, r²SCAN single point with electric field gradients (6 atoms, 1,404 k-points): 25 s on 4 vCPUs (AMD EPYC).", "Our DFT code, r²SCAN single point (6 atoms, 640 k-points): 18 s on 4 vCPUs (AMD EPYC).", "Together these used 6.3 vCPU-minutes."]}}